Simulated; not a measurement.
{"formula": "Ho", "space_group": "P6_3/mmc", "property": "relaxed structure and ground state", "method": {"name": "BLYP", "program": "our DFT code", "in_general": "The crystal is relaxed with density functional theory in our DFT code, a plane-wave PAW code, using BLYP, a GGA functional, with spin. DFT starts from a learned potential's guess (PET-MAD or PET-OMat) where that lies near the starting structure, and from the starting structure too where the guess goes far. A few collinear magnetic orders are tried wherever a moment survives, and the relaxation keeps the starting symmetry unless such an order lowers it. All this is at 0 K, for perfectly ordered crystals, without zero-point energy, spin–orbit coupling, a Hubbard U or long-range dispersion forces.", "caveats": ["Holding 4f in the core can leave false steps in formation energy against La and Lu, which keep it in the valence. We haven't measured them in BLYP. A frozen 4f shell overstates the lanthanides' contraction. In our r²SCAN tests against measured cells, insulators' volumes were typically 2% too large with Pr or Nd and 1 to 2% too small with Dy to Tm, against 0.5% too large with Y, La or Lu.", "Our PAW files hold the 4f electrons of Ho in the core, as those of a trivalent ion, so its 4f moments and levels are left out unless a method treats that shell by name."]}, "notes": ["Ho is calculated as trivalent, with its 4f electrons held in the core, so their moment and levels are left out. Its PAW file is pslibrary's, regenerated by Quantum ESPRESSO 7.5's atomic code with an added f projector that was set by agreement with VASP.", "Holding 4f in the core can leave false steps in formation energy against La and Lu, which keep it in the valence. We haven't measured them in BLYP. A frozen 4f shell overstates the lanthanides' contraction. In our r²SCAN tests against measured cells, insulators' volumes were typically 2% too large with Pr or Nd and 1 to 2% too small with Dy to Tm, against 0.5% too large with Y, La or Lu."], "structure": {"cell": {"a": 3.637, "c": 5.637}, "sites": [["Ho", "2c", "1/3", "2/3", 0.25]], "relaxed_in": "BLYP", "starting_structure": "a measured one from the Crystallography Open Database", "before_relaxation": {"space_group": "P6_3/mmc", "cell": {"a": 3.577, "c": 5.616}, "sites": [["Ho", "2c", "1/3", "2/3", 0.25]]}}, "values": {"volume_Å3_per_atom": 32.29, "density_g_per_cm3": 8.48, "formation_energy_eV_per_atom": 0.0, "band_gap_eV": 0.0, "magnetic_order_without_4f_moments": "none"}, "measured": ["Measured at an unlisted temperature: a = 3.577 Å and c = 5.616 Å (Spedding et al., Acta Crystallographica, 1956; COD 9010994). The relaxed volume is 3.8% larger."], "notes_on_the_results": {"notes": ["Relaxed Ho: space group P6_3/mmc, 2 atoms in the primitive cell, 32.29 Å³ per atom, 8.48 g/cm³", "Neighbours: Ho has 12 Ho (6 at 3.51 and 6 at 3.64 Å) [anticuboctahedron].", "Formation energy: 0.000 eV per atom, from hcp Ho (space group P6_3/mmc).", "Magnetism: no moments. No lower state came from starting with parallel or opposed spins. Ho's 4f moment is left out, since its 4f electrons are held in the core.", "Band gap (BLYP): none, so it is a metal. The density of states at the Fermi level, averaged over about 0.1 eV, is 1.84 per eV per atom."]}, "run_times": {"this_calculation": ["Our DFT code, BLYP single point, 6 runs: from 1 s (2 atoms, 1,152 k-points, light settings) to 18 s (4 atoms, 576 k-points, spin-polarised, light settings) on 4 vCPUs, summing to 40 s.", "Our DFT code, BLYP relaxation, 2 runs (2 atoms): 9 s (1,764 k-points, 7 steps) and 16 s (3,888 k-points, 3 steps) on 4 vCPUs.", "Our DFT code, BLYP single point with band energies (2 atoms, 847 k-points, bands at 259 k-points): 2 s on 4 vCPUs (AMD EPYC).", "Together these used 4.5 vCPU-minutes."]}}